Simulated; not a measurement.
{"formula": "BaMnSi3O9", "space_group": "P-6c2", "property": "refractive index and optical absorption", "method": {"name": "r²SCAN+U by independent particles, moved to HSE06's gap, without excitons, local fields, phonons or spin–orbit coupling", "program": "dft", "known_error": "We have no test on magnets, and in our tests on 54 other crystals with direct gaps over 1.2 eV, it missed the refractive index measured below the gap by 3% on average."}, "notes": ["In a magnet one shift for all transitions is crude, and those within an ion's own shell, which colour many such crystals, are missing.", "The onsets share the error of HSE06's gap. In our tests on 44 magnetic insulators of 3d metals, HSE06 missed the measured gap, mostly an edge of absorption, by 0.7 eV on average, and was usually too wide.", "The remaining notes are on the crystal's structure and ground state.", "In our tests on oxides, the gap in r²SCAN with a U missed measured ones by 0.5 eV on average, and was about as often too wide as too narrow.", "r²SCAN+U can choose the wrong magnetic order, or give one to a crystal that really has none."], "caution": "Some of these results are doubtful; see the notes after them.", "structure": {"cell": {"a": 6.584, "c": 9.639}, "sites": [["Ba", "2a", 0, 0, 0], ["Mn", "2c", "1/3", "2/3", 0], ["Si", "6k", 0.4529, 0.0383, 0.25], ["O", "6k", 0.4067, 0.263, 0.25], ["O", "12l", 0.1009, 0.4266, 0.1103]], "relaxed_in": "r²SCAN+U (U = 1.7 eV on Mn)", "starting_structure": "a guess, made by putting other elements into another crystal's structure, and relaxing or resizing it with learned potentials"}, "values": {"refractive_index_at_long_wavelengths": 1.78, "electronic_permittivity": 3.17, "refractive_index_at_589_nm": 1.82, "refractive_index_at_589_nm_by_polarisation": {"across c": 1.81, "along c": 1.84}, "birefringence_at_long_wavelengths": 0.02, "birefringence_at_589_nm": 0.027, "abbe_number": 28, "onset_of_direct_absorption_at_1_per_μm_eV": 4.17, "onset_above_band_gap_eV": 0.05, "onset_of_direct_absorption_at_10_per_μm_eV": 4.49, "direct_absorption_at_589_nm_per_μm": 0, "efficiency_of_an_ideal_solar_cell_0.5_μm_thick_by_direct_absorption_percent": 0.0}, "ground_state": {"method": "r²SCAN+U", "program": "dft", "energy_above_hull_meV_per_atom": 0, "magnetic_order": "antiferromagnetic"}, "notes_on_the_results": {"notes": ["Every transition is moved up by 1.27 eV, which makes the least direct gap 4.12 eV, as in HSE06. That is also its band gap.", "The transition across r²SCAN+U's least direct gap is weak: its Kane energy 2|p|²/m is 0.02 eV, as a mean over polarisations (0.00 across c and 0.06 along c). No transition at that point up to 3.0 eV higher has a mean Kane energy of 1 eV.", "Some polarisation reaches 1 per μm at 4.13 eV, and at 4.24 eV all of them do, a spread of 0.11 eV. By axis, it is first reached at 4.24 eV across c and 4.13 eV along c.", "Up to 11 eV, the mean ε₂, smoothed, has 5 peaks, of which the lowest in energy and the most prominent are 3.2 at 5.2 eV, 2.2 at 6.9 eV, 2.0 at 8.3 eV and 2.0 at 9.6 eV.", "The order of its spins splits polarisations that the given structure makes alike, so the spread of the onsets is unsure, and the birefringence may owe something to that order."]}, "run_times": {"this_property": ["HSE06 single point with band energies (56 atoms, 18 k-points, bands at 7 k-points, spin-polarised): 4.8 min on 32 vCPUs (AMD EPYC).", "r²SCAN+U single point with independent-particle optics, 2 runs (56 atoms, 72 k-points, spin-polarised): 2.5 min (1 k-point for the optics, 125 empty bands) and 2.0 h (199 empty bands) on 16 vCPUs (AMD EPYC).", "Together these used 35 vCPU-hours."]}}